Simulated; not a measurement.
{"formula": "Ba3Y2MoO9", "space_group": "P-3m1", "property": "spin–orbit splittings at the band edges", "method": {"name": "r²SCAN with spin–orbit coupling", "program": "dft", "known_error": "In our tests on 11 semiconductors with no atom heavier than tellurium, r²SCAN's split-off energies were typically 5% under the measured ones (in Carrier and Wei, arXiv:cond-mat/0403409), while its gaps are usually too narrow, and its spin splittings have had only one test against measurement (Sakano et al., arXiv:1205.3005)."}, "notes": ["The bands, and so the gap, were made self-consistent with spin–orbit coupling, with no atom moved.", "The crystal has an inversion, which with time reversal keeps every level twofold, so no band's spins are split.", "The remaining notes are on the crystal's structure and ground state.", "The gap in r²SCAN is typically 20 to 30% too narrow, by our tests."], "caution": "The crystal's structure or ground state is in some doubt; see the notes after the results.", "values": {"r²SCAN_gap_without_the_coupling_eV": 2.25, "r²SCAN_gap_with_the_coupling_eV": 2.24, "valence_top_at": "A", "conduction_bottom_at": "Γ", "valence_spin_splitting_meV": 0, "valence_spin_splitting_coefficient_α_eV_Å": 0, "conduction_spin_splitting_meV": 0, "conduction_spin_splitting_coefficient_α_eV_Å": 0}, "structure": {"cell": {"a": 6.036, "c": 7.364}, "sites": [["Ba", "1a", 0, 0, 0], ["Ba", "2d", "1/3", "2/3", 0.3155], ["Y", "2d", "1/3", "2/3", 0.8288], ["Mo", "1b", 0, 0, 0.5], ["O", "3e", 0.5, 0, 0], ["O", "6i", 0.1512, 0.8488, 0.6493]], "relaxed_in": "r²SCAN", "starting_structure": "a guess, made by putting other elements into another crystal's structure, and relaxing or resizing it with learned potentials"}, "ground_state": {"method": "r²SCAN", "program": "dft", "energy_above_hull_meV_per_atom": 9, "magnetic_order": "none"}, "notes_on_the_results": {"notes": ["Without the coupling, the valence edge at A has three levels within 92 meV. With it, the second pair of levels there lies 79 meV lower than the first, and the third 105 meV lower. The closest fit to one threefold level has a split-off energy of 34 meV. That doesn't count as a value, since unrelated levels can fit so small an energy by chance.", "Without the coupling, the conduction edge isn't a threefold level that lies clear of the other bands, so it gets no split-off energy.", "The remaining notes are on the crystal's structure and ground state.", "The crystal lies 9 meV per atom above another structure of this formula, one built by analogy with a form of Ba₃Er₂MoO₉, in space group C2/c."]}, "run_times": {"this_property": ["r²SCAN+SOC single point with band energies (15 atoms, 36 k-points, with a search for the band edges over many further k-points): 12 s on 16 vCPUs (AMD EPYC)."]}}